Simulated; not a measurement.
{"formula": "Ag3IrBr8", "space_group": "R-3m", "property": "relaxed structure and formation energy", "method": {"name": "r²SCAN+rVV10", "program": "dft", "known_error": "On layered crystals in our tests, it missed measured formation enthalpies by 0.08 eV per atom and volumes by 1.9% on average. Its competing phases and elements may have used any of our builds. Put on one zero, their energies agreed within 0.13 meV per atom in nine of ten, but about one magnetic run in fifty ended in another state."}, "notes": ["A learned potential took the relaxation's first steps, and DFT finished it. No distortion of lower symmetry was looked for, except any that an order of spins or orbitals brings, so the crystal may be unstable against one.", "The values with spin–orbit coupling rest on a further run, with no atom moved. All the others leave it out.", "The hull is built from a list of measured and predicted phases of these elements, in the same method. Most of those were relaxed by a learned potential and then loosely by DFT, which in a few left the potential's cell as it was.", "In our tests the cohesive energies of 22 transition metals missed by 0.4 eV per atom on average, and a compound carries its elements' errors in proportion.", "The states at the Fermi level are averaged over about 0.1 eV.", "A label such as Br1 counts that element's sites, in the structure's order.", "The formation energy is relative to fcc Ag, fcc Ir and solid Br₂.", "Our list of phases has no other structure of this formula, so none was compared."], "caution": "Some of these results are doubtful; see the notes after them.", "values": {"formation_energy_eV_per_atom": -0.359, "energy_above_hull_meV_per_atom": 1, "cohesive_energy_eV_per_atom": 2.77, "band_gap_eV": 0.0, "states_at_fermi_level_per_eV_per_atom": 0.85, "unenhanced_sommerfeld_coefficient_mJ_per_K2_per_mol_of_atoms": 1.99, "density_g_per_cm3": 5.98, "volume_Å3_per_atom": 26.73, "magnetic_order": "none", "formation_energy_with_spin_orbit_eV_per_atom": -0.36, "band_gap_with_spin_orbit_eV": 0.0, "states_at_fermi_level_with_spin_orbit_per_eV_per_atom": 0.86, "dimensions_of_bonding": 2, "is_polar": false, "nearest_neighbours_Å": {"Ir–Br": 2.48, "Ag–Br": 2.66}, "neighbours": {"Ag": "6 Br (2 at 2.66 and 4 at 2.86 Å) [AgBr₆ octahedron, angles 76 to 104°]", "Ir": "6 Br at 2.48 Å [IrBr₆ octahedron]", "Br1": "3 Ag at 2.66 Å", "Br2": "1 Ir at 2.48 Å and 2 Ag at 2.86 Å"}, "shortest_distances_of_other_pairs_Å": {"Ag–Ag": 3.99, "Ag–Ir": 3.99}, "lowest_mixture_of_other_formulas": [{"formula": "Ag3Br4", "space_group": "C2/m", "share_of_atoms": 0.583, "formation_energy_eV_per_atom": -0.397, "structure_is_by_analogy": true}, {"formula": "IrBr3", "space_group": "C2/m", "share_of_atoms": 0.333, "formation_energy_eV_per_atom": -0.386, "structure_is_from": "the Materials Project"}, {"formula": "Br2", "share_of_atoms": 0.083}], "energy_above_that_mixture_meV_per_atom": 1}, "structure": {"cell": {"a": 7.986, "c": 17.425}, "sites": [["Ag", "9d", 0.5, 0, 0.5], ["Ir", "3b", 0, 0, 0.5], ["Br", "6c", 0, 0, 0.2424], ["Br", "18h", 0.1451, 0.8549, 0.5834]], "relaxed_in": "r²SCAN+rVV10", "before_relaxation": {"source": "a guess, made by putting other elements into another crystal's structure, and relaxing or resizing it with learned potentials", "space_group": "R-3m", "cell": {"a": 8.146, "c": 18.258}, "sites": [["Ag", "9d", 0.5, 0, 0.5], ["Ir", "3b", 0, 0, 0.5], ["Br", "6c", 0, 0, 0.2375], ["Br", "18h", 0.1439, 0.8561, 0.5787]]}}, "notes_on_the_results": {"notes": ["Through its 6 Br, Ag shares edges with 4 Ag and 2 Ir. Through its 6 Br, Ir shares edges with 6 Ag.", "The strongest bonds, judged by their lengths, form layers, and the shortest contact between those is Br–Br at 3.64 Å.", "No lower state came from starting with parallel or opposed spins. The first, coarse run had moments, which died in the relaxation.", "In our runs, under 1% of the halogen-rich crystals that began from a measured structure were metals without moments. So the real crystal may distort, split its valences or take moments, and have a gap, though HSE06 seldom opened one in such a metal's own structure."]}, "run_times": {"relaxation_and_ground_state": ["The learned potential PET-MAD, first guess at the structure, which DFT may not use (12 atoms): 14 s on 4 vCPUs (Intel Xeon).", "r²SCAN+rVV10 single point, 5 runs (12 atoms): from 10 s (4×4×4 k-mesh, light settings) to 21 s (4×4×4 k-mesh, spin-polarised, light settings) on 4 vCPUs (Intel Xeon), summing to 77 s.", "r²SCAN+rVV10 single point, 4 runs (spin-polarised, light settings): from 7 s to 13 s (both of those: 12 atoms, 4×4×4 k-mesh) on 16 vCPUs, summing to 39 s.", "r²SCAN+rVV10 relaxation, 3 runs (12 atoms): from 6 s (7×7×7 k-mesh, 2 steps) to 40 s (5×5×5 k-mesh, spin-polarised, 7 steps) on 16 vCPUs, summing to 69 s.", "r²SCAN+rVV10 single point with band energies (12 atoms, 175 k-points, bands at 91 k-points): 8 s on 16 vCPUs (AMD EPYC).", "r²SCAN+rVV10 single point with density of states (12 atoms, 4×4×4 k-mesh, 8×8×8 k-mesh for the density of states): 9 s on 16 vCPUs (AMD EPYC).", "r²SCAN+rVV10+SOC single point with density of states (12 atoms, 4×4×4 k-mesh, 8×8×8 k-mesh for the density of states): 19 s on 16 vCPUs (AMD EPYC).", "Together these used 44 vCPU-minutes."]}}